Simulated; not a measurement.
{"formula": "Hf3CoNi2", "space_group": "P4/mmm", "property": "orbital make-up of the electronic states", "method": {"name": "r²SCAN, with Löwdin's projections of the states", "program": "our DFT code", "known_error": "In our tests on 61 crystals, our DFT code and VASP agreed within 0.05 eV on a centre and 1 point on a share nine times in ten, but another choice of orbitals often changes a share by 10 to 60% of itself, and typically moves a centre by 0.1 eV, or by 0.3 for an early metal's d and 0.7 for a metal's p."}, "notes": ["Our DFT code projects the states on free atoms' orbitals, made orthogonal by Löwdin's method, and our own script averages over energy, so counts and shares are approximate.", "A shell's centre is the mean energy of the middle 80% of its filled states, over all its element's atoms, and its marks are the means around their 10% and 90% points. Its count includes its share of the bonds, so a formally empty shell has one too.", "Energies are from the Fermi level, and states are counted down to −12 eV, or −17 for Hf 5d. A shell may have gaps between its marks, so its centre is a mean and needn't be a level. Weight in a distant band can pull a mark far out, and the centre too.", "Densities of states are of both spins, and are converged to about 5%, except beside narrow peaks and in dips. Those at the Fermi level are averaged over about 0.1 eV, so beside a steep edge they take in its tail.", "The rest of the states lies in shells that aren't named, such as most elements' outer s, or in no orbital, as between the atoms. Most metals' empty p shells aren't projected on, so their neighbours' counts and shares take in part of that weight.", "These states are calculated without spin–orbit coupling, which would split Hf 5d.", "The remaining notes are on the crystal's structure and ground state.", "r²SCAN puts the magnetic metals Cr, Fe and Co too low in energy beside many of their compounds, so one that has been made can seem unstable, most of all where that element is among its competing phases.", "r²SCAN can give a metal moments that are too large, or that the real one lacks, and can choose the wrong order."], "values": {"filled_shells": {"Hf 5d": {"electrons_per_atom": 3.2, "centre_eV": -2.72, "lower_mark_eV": -4.7, "upper_mark_eV": -0.5}, "Co 3d": {"electrons_per_atom": 7.8, "centre_eV": -2.56, "lower_mark_eV": -4.0, "upper_mark_eV": -1.4}, "Ni 3d": {"electrons_per_atom": 8.8, "centre_eV": -2.37, "lower_mark_eV": -3.5, "upper_mark_eV": -1.1}}, "states_at_the_fermi_level_per_eV_per_atom": 0.62, "mean_states_per_eV_per_atom_in_ranges_from_the_fermi_level": {"−1.5 to 0 eV": 0.68, "−0.3 to 0 eV": 0.68, "0 to 0.3 eV": 0.7, "0 to 1.5 eV": 0.85}, "shares_at_the_fermi_level_percent": {"Hf 5d": 55, "Ni 3d": 25, "Co 3d": 5, "the rest": 15}, "states_at_the_fermi_level_per_eV_per_atom_of_its_element": {"Hf 5d": 0.69, "Co 3d": 0.19, "Ni 3d": 0.46}}, "structure": {"cell": {"a": 3.15, "c": 9.563}, "sites": [["Hf", "1a", 0, 0, 0], ["Hf", "2g", 0, 0, 0.3337], ["Co", "1d", 0.5, 0.5, 0.5], ["Ni", "2h", 0.5, 0.5, 0.1695]], "relaxed_in": "r²SCAN", "starting_structure": "a calculated one from the Alexandria database"}, "ground_state": {"method": "r²SCAN", "program": "our DFT code", "energy_above_hull_meV_per_atom": 82, "magnetic_order": "ferromagnetic"}, "notes_on_the_results": {"notes": ["Within 1.5 eV of the Fermi level the density of states, per eV and atom and averaged over about 0.1 eV, is highest (1.30) at +0.60 eV. It stays above half of that from +0.08 to +0.83 eV. Within 1.5 eV of the Fermi level it is lowest (0.33) at +0.95 eV."]}, "run_times": {"this_property": ["Our DFT code, r²SCAN single point with density of states (6 atoms, 484 k-points, 3,087-point k-mesh for the density of states, spin-polarised): 37 s on 16 vCPUs (AMD EPYC)."]}}